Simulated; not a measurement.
{"formula": "SrAg2In", "space_group": "Pnma", "property": "plasma frequency and Fermi velocity", "method": {"name": "r²SCAN", "program": "The DFT code and BoltzTraP2 26.3.1", "known_error": "In our tests on 28 metals, its plasma frequencies missed the measured ones by 13% in the median and were mostly too high, most of all in the magnets Fe and FeSn, at 1.7 and 2.6 times the measured."}, "notes": ["BoltzTraP2 interpolated the bands from 1600 irreducible k-points. The sums over the Fermi surface are at 300 K, without spin–orbit coupling. The plasma frequency is Drude's, unscreened. All electrons are taken to have one mean free path λ, which isn't calculated. Correlations that make electrons heavier are left out."], "structure": {"cell": {"a": 8.135, "b": 7.437, "c": 6.692}, "sites": [["Sr", "4c", 0.0221, 0.25, 0.156], ["Ag", "8d", 0.1723, 0.0571, 0.5704], ["In", "4c", 0.3667, 0.25, 0.8376]], "relaxed_in": "r²SCAN", "starting_structure": "a calculated one from the Alexandria database"}, "values": {"plasma_frequency_eV": 2.89, "rms_fermi_velocity_1e5_m_per_s": 4.84, "resistivity_times_mean_free_path_1e-16_ohm_m2": 31.5, "lowest_plasma_frequency_eV": 2.08, "highest_plasma_frequency_eV": 3.54, "resistivity_times_mean_free_path_along_best_axis_1e-16_ohm_m2": 22.7, "resistivity_times_mean_free_path_along_worst_axis_1e-16_ohm_m2": 51.5}, "ground_state": {"method": "r²SCAN", "program": "dft", "energy_above_hull_meV_per_atom": 41, "magnetic_order": "none"}, "notes_on_the_results": {"notes": ["The plasma frequency is 3.54 eV along b, 2.86 along c and 2.08 along a, with a root mean square of 2.89. On their own k-mesh, these sums have 0.35 states per eV and atom at the Fermi level.", "The resistivity times λ is 22.7 × 10⁻¹⁶ Ω m² along b, 31.6 along c and 51.5 along a, with a harmonic mean of 31.5."]}, "run_times": {"this_property": ["r²SCAN single point with band energies, 11 runs (16 atoms, 120 k-points): from 16 s (bands at 45 k-points) to 59 s (bands at 630 k-points) on 16 vCPUs, summing to 7.6 min.", "BoltzTraP2, band interpolation and Boltzmann transport, 5 runs (16 atoms): from 3 s (7 bands, 45 irreducible k-points) to 14 s (9 bands, 1,600 irreducible k-points) on 4 vCPUs (AMD EPYC), summing to 32 s.", "Together these used 2.1 vCPU-hours."]}}